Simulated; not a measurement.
{"material": "amorphous Sb₄₀Se₆₀", "family": "infrared chalcogenide glasses", "design": {"base": "Se", "second": "Sb", "second_percent": 40, "third": null, "third_percent": 0, "fourth": null, "fourth_percent": 0}, "nominal_atomic_percent": {"Sb": 40.0, "Se": 60.0}, "method": "One cell of this glass, which learned potentials quenched from the melt and DFT then relaxed. One cell's values scatter about the glass's. The melts were cooled under a load, which was chosen to bring six trial glasses near their measured densities. So fast a quench leaves more disorder than a real glass has, and the composition may really crystallise or unmix. VASP then calculated the cells in r²SCAN+rVV10 at one k-point, without spin. A cell counts as relaxed if no force is over 0.15 eV/Å. A learned potential proposes how the ions follow a strain or a field, and directions in which it slides are pinned. That can leave one cell's modulus a fifth too high. The moduli are Voigt's averages, an upper bound. Neighbours are counted within 0.4 Å of the sum of their covalent radii but not across four-membered rings, and their means are over the atoms. The mean bond length averages each kind of bond's median. The formation energy is from the elements' crystals and molecules, whose runs had their own cutoff and k-meshes, with no correction. The electrons' responses are plain r²SCAN's. The spectrum is of independent electrons on a finer mesh, with the empty bands raised by HSE06's shift. Tauc's line is fitted where α is 100,000 to 400,000 per cm. The index is at 1550 nm, from that spectrum alone. The index leaves out the defects' absorption, below the Tauc gap or under 0.25 eV in r²SCAN. A nearly gapless cell's index can be a fifth from the others'.", "check_against_measurements": {"summary": "Against measurements on chalcogenide films and glasses, this method's mean error, and its root-mean-square error in a change, were: density 3% low and 4% (32 cases, and 1 with no value); Young's modulus 14% low and 20% (32 cases); index 7% high and 11% (18 cases); dielectric constant κ 4% high and 24% (8 cases, and 2 with no value); Tauc gap 22% low and 29% (27 cases). Over amorphous materials of all sorts, they were 1% high and 2% for 50 bond lengths, and 1% high and 13% for 53 coordination numbers. Between like materials the Tauc gap did no better than predicting no change. There were too few cases to judge dielectric constant κ. No formation energy or thermal conductivity was compared.", "properties": {"density": {"bar": "met", "least_change_taken_as_resolved": "10%"}, "Young's modulus": {"bar": "missed, with an error in a change of 20%, against a bar of 13% and 44% for predicting no change", "least_change_taken_as_resolved": "22%"}, "refractive index": {"bar": "missed, with an error in a change of 11%, against a bar of 3.5% and 22% for predicting no change", "least_change_taken_as_resolved": "13%"}, "mean bond length": {"bar": "missed, with an error in a change of 2.7% among films, against a bar of 2% and 22% for predicting no change", "least_change_taken_as_resolved": "4%"}, "mean coordination number": {"bar": "missed, with an error in a change of 13% (15% among films), against a bar of 10% and 69% for predicting no change", "least_change_taken_as_resolved": "17%"}}, "failed": {"Tauc gap, between like materials": "an error in a change of 29%, against a bar of 9% and 24% for predicting no change"}}, "atoms_in_the_cell": {"Sb": 40, "Se": 60}, "density_g_per_cm3": 5.2, "youngs_modulus_gpa": 17.074, "mean_coordination": 2.5, "mean_bond_length_angstrom": 2.641, "formation_energy_ev_per_atom": -0.194, "bulk_modulus_gpa": 14.656, "shear_modulus_gpa": 6.538, "failures": [], "structure_from_the_learned_potential": {"cubic_cell_side_angstrom": 14.401, "positions_angstrom": {"Sb": [[9.647, 10.98, 12.849], [10.805, 6.514, 1.205], [5.539, 5.764, 9.836], [5.025, 4.361, 3.748], [1.394, 8.691, 9.25], [0.695, 14.178, 11.157], [2.75, 0.441, 14.253], [10.944, 0.357, 13.231], [12.934, 9.043, 4.508], [5.616, 8.096, 2.24], [11.784, 5.555, 5.95], [12.427, 7.26, 12.37], [13.205, 2.905, 8.786], [1.09, 6.457, 5.73], [1.978, 8.192, 1.179], [9.542, 11.171, 2.39], [10.439, 9.326, 7.409], [9.927, 0.966, 2.987], [7.432, 9.401, 5.353], [4.021, 7.296, 12.56], [8.876, 4.942, 3.672], [7.083, 11.018, 9.464], [13.222, 2.869, 0.54], [0.38, 14.318, 5.065], [10.076, 3.522, 11.835], [5.124, 12.806, 12.052], [2.357, 10.998, 11.966], [11.389, 13.754, 8.114], [8.977, 2.202, 6.525], [12.726, 10.607, 10.062], [1.187, 5.083, 11.112], [4.468, 8.274, 7.274], [6.616, 0.301, 0.64], [7.378, 0.42, 9.287], [1.986, 2.516, 2.691], [8.186, 5.577, 7.265], [12.704, 9.808, 0.888], [5.857, 4.165, 13.289], [4.229, 1.056, 6.228], [3.358, 12.56, 3.665]], "Se": [[12.136, 13.099, 10.581], [9.007, 11.227, 6.359], [10.595, 5.462, 8.246], [0.795, 10.448, 1.408], [9.437, 9.16, 0.229], [6.577, 6.9, 11.967], [13.731, 3.9, 6.366], [10.601, 8.201, 3.887], [10.133, 5.943, 12.899], [3.33, 8.796, 3.28], [12.159, 11.714, 2.556], [10.116, 1.64, 8.915], [12.336, 11.227, 13.118], [7.401, 0.156, 6.687], [5.291, 10.51, 6.319], [12.397, 2.352, 11.92], [1.246, 2.895, 9.703], [6.652, 10.405, 2.976], [0.956, 8.773, 12.048], [2.559, 5.057, 3.3], [6.926, 0.268, 12.45], [7.489, 4.162, 9.339], [4.807, 12.832, 0.58], [2.096, 6.202, 8.927], [13.831, 0.462, 7.982], [13.893, 2.792, 3.116], [3.222, 0.672, 11.696], [4.907, 0.286, 3.873], [8.475, 13.387, 3.658], [1.857, 2.04, 5.527], [13.178, 5.794, 10.348], [12.581, 10.987, 7.41], [1.303, 13.777, 2.586], [12.749, 0.284, 0.66], [5.295, 13.002, 9.264], [8.13, 5.999, 1.463], [3.914, 9.331, 9.669], [11.093, 1.327, 5.325], [4.136, 5.606, 0.164], [14.288, 7.043, 3.433], [4.108, 9.335, 14.149], [2.005, 8.923, 6.395], [7.85, 2.5, 3.564], [9.099, 12.779, 0.307], [7.568, 7.914, 8.164], [4.358, 3.814, 11.173], [11.172, 4.317, 2.628], [2.158, 12.666, 6.027], [1.334, 2.915, 14.236], [5.955, 6.652, 4.585], [4.782, 2.27, 0.54], [6.679, 10.576, 12.006], [1.436, 12.137, 9.735], [13.273, 7.549, 6.839], [5.012, 3.579, 6.227], [13.61, 6.261, 14.369], [0.881, 12.702, 13.376], [10.3, 9.506, 10.019], [9.413, 2.357, 14.082], [8.921, 12.826, 9.862]]}}, "structure_relaxed_by_dft": {"cubic_cell_side_angstrom": 14.531, "positions_angstrom": {"Sb": [[9.763, 11.131, 13.006], [10.905, 6.652, 1.168], [5.529, 5.844, 9.923], [5.059, 4.37, 3.721], [1.317, 8.62, 9.339], [0.707, 14.228, 11.38], [2.823, 0.359, 14.392], [11.035, 0.482, 13.24], [13.068, 9.056, 4.482], [5.68, 8.144, 2.23], [11.831, 5.532, 6.086], [12.543, 7.367, 12.383], [13.293, 2.927, 8.873], [1.076, 6.53, 5.766], [1.962, 8.136, 1.298], [9.71, 11.43, 2.378], [10.514, 9.443, 7.427], [10.205, 1.212, 3.098], [7.442, 9.423, 5.418], [4.025, 7.278, 12.787], [9.042, 5.11, 3.71], [7.201, 11.031, 9.563], [13.42, 2.844, 0.618], [0.518, 14.415, 5.137], [10.053, 3.683, 12.033], [5.198, 12.897, 12.13], [2.451, 11.011, 11.967], [11.431, 13.943, 8.181], [8.995, 2.286, 6.641], [12.711, 10.712, 10.169], [1.152, 5.13, 11.172], [4.358, 8.338, 7.257], [6.685, 0.303, 0.582], [7.346, 0.328, 9.293], [2.052, 2.526, 2.736], [8.204, 5.598, 7.394], [12.801, 9.858, 0.834], [5.891, 4.144, 13.343], [4.292, 1.119, 6.276], [3.533, 12.72, 3.746]], "Se": [[12.199, 13.224, 10.629], [8.967, 11.281, 6.425], [10.635, 5.524, 8.392], [0.775, 10.401, 1.43], [9.486, 9.334, 0.254], [6.557, 6.929, 12.103], [13.881, 4.024, 6.514], [10.734, 8.283, 3.856], [10.199, 6.139, 12.952], [3.4, 8.813, 3.336], [12.322, 11.792, 2.502], [10.14, 1.615, 9.045], [12.464, 11.33, 13.216], [7.464, 0.175, 6.677], [5.303, 10.558, 6.389], [12.402, 2.569, 12.09], [1.155, 2.862, 9.876], [6.803, 10.394, 3.044], [0.955, 8.864, 12.089], [2.575, 5.084, 3.392], [6.957, 0.303, 12.516], [7.423, 4.158, 9.429], [4.855, 12.966, 0.548], [2.114, 6.159, 8.961], [13.896, 0.505, 8.093], [14.055, 2.563, 3.196], [3.226, 0.635, 11.812], [5.005, 0.379, 3.905], [9.015, 13.606, 3.817], [1.896, 2.087, 5.608], [13.337, 5.967, 10.318], [12.602, 11.072, 7.493], [1.41, 13.872, 2.698], [12.917, 0.275, 0.474], [5.352, 13.005, 9.348], [8.271, 6.077, 1.46], [3.842, 9.345, 9.682], [11.229, 1.629, 5.501], [4.284, 5.59, 0.252], [14.434, 7.024, 3.446], [4.018, 9.349, 14.34], [1.905, 9.027, 6.475], [8.042, 2.625, 3.683], [9.263, 13.016, 0.294], [7.465, 7.874, 8.32], [4.281, 3.916, 11.302], [11.353, 4.505, 2.626], [2.426, 12.888, 6.133], [1.408, 2.97, 14.5], [6.093, 6.622, 4.52], [4.812, 2.243, 0.495], [6.748, 10.658, 12.099], [1.391, 12.246, 9.85], [13.313, 7.608, 6.815], [5.146, 3.625, 6.212], [13.734, 6.326, 14.335], [1.038, 12.662, 13.52], [10.263, 9.62, 10.04], [9.434, 2.373, 14.227], [8.971, 12.945, 9.885]]}}, "run_times": ["melt and quench on a learned NEP in LAMMPS, and an anneal on PET-MAD-S 1.6, 6 runs (100 atoms): 774 to 1,370 s each on 4 vCPUs (AMD EPYC, Intel Xeon).", "r²SCAN+rVV10 relaxation in VASP, 6 runs (100 atoms): 333 to 1,267 s each on 16 vCPUs (AMD EPYC, Intel Xeon).", "r²SCAN response to a field in VASP, 3 runs (100 atoms): 1,428 to 6,536 s each on 16 vCPUs (AMD EPYC, Intel Xeon).", "r²SCAN+rVV10 force constants in VASP, 3 runs (100 atoms): 419 to 495 s each on 16 vCPUs (AMD EPYC, Intel Xeon).", "r²SCAN+rVV10 elastic constants in VASP, 6 runs (100 atoms): 641 to 1,276 s each on 16 vCPUs (AMD EPYC, Intel Xeon).", "HSE06 levels in VASP, 4 runs (100 atoms): 137 to 197 s each on 16 vCPUs (AMD EPYC, Intel Xeon).", "r²SCAN optical spectrum in VASP, 4 runs (100 atoms): 421 to 654 s each on 16 vCPUs (AMD EPYC, Intel Xeon).", "r²SCAN response to a field in VASP, with no result: 73 s on 16 vCPUs (Intel Xeon)."]}